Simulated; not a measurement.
{"step": "Co(Me-amd)2* → Co(CH3NC(CH3)NCH2)(Me-amd)* + H*", "covered_by": "Me-amd*, 4 in the cell, or 2.6 a nm²", "abbreviations": {"Me-amd": "N,N'-dimethylacetamidinate, C4H9N2"}, "face": "CoSi(100)", "about": "Part of a network of reactions for the thermal atomic layer deposition of CoSi on itself. The slab was cut from the crystal at rev-vdW-DF2's lattice (a = 4.419 Å), and is 7.5 Å thick, with its lowest 50% of atoms held and Co and Si outermost. In rev-vdW-DF2 it had the lowest surface energy, by only 1 to 3%, of 29 endings of 6 low-index faces that aren't polar, each in its smallest cell, at chemical potentials midway between those of the film's equilibria with its two neighbouring solids. In rev-vdW-DF2's tests of this slab with Cl, CO and an adatom, a finer k-mesh than the energies' moved an energy of adsorption by up to 0.008 eV (0.5%), a wider cell (where the site was the same) by 0.005 eV (0.3%), and more held layers by 0.01 eV (0.7%), where the percentages are of those energies' mean size. The clean slab has no moment in rev-vdW-DF2, but r²SCAN+rVV10 has a magnetic state that is 20 meV an atom lower, which isn't used.", "method": "Plane-wave PAW DFT in our DFT code. rev-vdW-DF2 made the structures and vibrations, from starts that learned potentials proposed, and r²SCAN+rVV10, optB88-vdW and RPBE are single points on those structures. optB88-vdW is close kin to rev-vdW-DF2, so their agreement shows little. RPBE has no dispersion, so it binds large fragments too weakly, to the slab and to each other. A star marks what is adsorbed. Energies are electronic, with no zero-point energy unless they say so. PET-MAD ran with D3 dispersion. The slab is Co64Si64, with its lowest 64 atoms held, in a cell of 1.56 nm² by 30 Å, with a dipole correction. Its k-mesh is 2×2 shifted for structures and 2×2 shifted for energies, which are extrapolated from a Gaussian smearing of 0.2 eV. Each energy had a search for lower electronic states. rev-vdW-DF2's also tested for a magnet, and the other methods have spin only where it found one. In a bond or a structure the slab's atoms are marked (s) and the layer's (l), and z is from the slab's highest atom under the layer alone. Atoms count as bonded within 1.22 times the sum of their covalent radii plus 0.1 Å, and hollows of different stacking aren't told apart. Wavenumbers are with the slab held still, so by the reduced mass the stretch of a bond to one of its atoms is too low, by up to about half where that atom is much the lighter. The layer is held still too, so the stretch of a heavy atom's bond to one of its light atoms can be several times too low. The layer's copies are spectators, and whatever the equation names is added to them. Every structure has that same count, which stay whole on the slab but are arranged anew, and its energy is taken against the layer alone, as its own search arranged it, which needn't be the lowest way. What is added can squeeze the spectators into the rest of a small cell, which can cost more than on a wide face at this coverage. Only a metal atom that is added, bare or in a complex, may bond to spectators, and not if one of its ligands is their like. Any other bond to one counts as another species, and so as another step. Whether such a layer would form, or last at a process's temperature, isn't tested here. Each reactant and product is at its lowest found, in a cell of its own with the whole layer. But Co(Me-amd)2* was sought by landing the free molecule, so a lower form may lie behind a barrier. A path may pass through such a form, and the values still count from the given one.", "the_layer_alone_in_rev-vdW-DF2": {"copies_by_their_bonds": {"N to 1 Co; N to 1 Si": 4}}, "search": "The learned potential PET-MAD began 18 scans and 40 guesses with the bonds half made, tried tops in 64 further arrangements of the spectators, and refined the lowest. A further search put DFT's top on the clean face among the spectators. Another search began from a low pose of Co(Me-amd)2* that DFT had relaxed. DFT tried only the lowest few paths, and a lower one may exist. Moves between sites, of the spectators too, are taken to be faster than the step.", "known_errors": ["Against 15 barriers of small molecules on Ru, Rh, Ir and NiAl, derived from measurements (three are those of functionals that match molecular beams, one of them RPBE), the mean absolute error was 0.41 eV (46% of the mean size) in rev-vdW-DF2, 0.50 (55%) in r²SCAN+rVV10, 0.35 (39%) in optB88-vdW and 0.16 (18%) in RPBE. On average rev-vdW-DF2 put the 7 from the gas 0.56 eV (77%) too low, the 5 splittings on the surface 0.29 eV (31%) too low and the 3 recombinations 0.28 eV (22%) too high. In rev-vdW-DF2, 29 differences between them of over 0.2 eV (0.87 on average) were 58% off, and 86% had the right sign. So rev-vdW-DF2 missed our pass mark (0.2 eV and 25%, with differences under 50% off and 85% right in sign). RPBE met it. Trends between faces are barely tested. No measured case had a halogen, a precursor or a large ligand, or was on Mo or a silicide.", "In all 26 whole reactions that were checked against tabulated enthalpies (of metal halides, carbonyls and RuO₄), all four methods put the way from the gaseous precursor to the film too far uphill, by a mean 1.6 to 1.9 eV a molecule (47% to 57% of the mean size). Their spread doesn't show this error, and how it's shared among the steps is unknown.", "That check is of clean faces. Among spectators only two values were checked, water's binding among O on Ru and CO's barrier to burning among O on Rh (with 0.44 of a layer, against the measured 0.5), and the mean absolute error was 0.18 eV (20% of the mean size) in rev-vdW-DF2, 0.33 (37%) in r²SCAN+rVV10, 0.18 (21%) in optB88-vdW and 0.27 (30%) in RPBE. These are too few for a pass.", "A lower arrangement may exist. A fragment that is no step's reactant has seldom had such a start.", "Of 161 random states and tops on covered faces, a search twice as long from another seed found one lower by over 0.1 eV for 29 (18%), by 1.12 eV at most, and only a higher one for 25. It found one for 1 of the 2 that had none.", "In 14 random cases with no spin in the narrower cells, VASP's r²SCAN+rVV10 gave the saddles' heights over their two ends within 0.008 eV of this program's on average (1.0% of their mean size), and 0.04 eV at worst."], "outcome": "The top is a saddle that was converged on DFT's forces, with a negative curvature along its mode. DFT relaxations from its two sides gave the structures before and after it. Those could stop at 0.05 eV/Å, so either may be a shelf and no true minimum.", "top_above_the_reactants_eV": {"covered": {"rev-vdW-DF2": 0.67, "r²SCAN+rVV10": 0.69, "optB88-vdW": 0.71, "RPBE": 0.12, "range": "0.59 eV, 108% of their mean size (0.04 eV without RPBE)"}, "clean": {"rev-vdW-DF2": 0.71, "r²SCAN+rVV10": 0.68, "optB88-vdW": 0.87, "RPBE": 1.04}}, "top_above_the_free_molecule_eV": {"covered": {"rev-vdW-DF2": -0.44, "r²SCAN+rVV10": -0.5, "optB88-vdW": -0.66, "RPBE": 4.11, "range": "4.77 eV, 334% of their mean size (0.22 eV without RPBE)", "signs": "differ, but only by RPBE's"}, "clean": {"rev-vdW-DF2": -4.14, "r²SCAN+rVV10": -4.3, "optB88-vdW": -4.03, "RPBE": -1.39}}, "rise_of_the_top_from_the_clean_face_eV": {"rev-vdW-DF2": 3.7, "r²SCAN+rVV10": 3.8, "optB88-vdW": 3.37, "RPBE": 5.51, "range": "2.14 eV, 52% of their mean size (0.43 eV without RPBE)", "signs": "agree"}, "rates": {"about": "By transition-state theory, at kT/h over the highest in free energy of the top and the two sides, with no tunnelling, diffusion or count of equivalent paths. Where two fragments meet, a constant is per site, and is to be multiplied by both coverages. The adsorbate's atoms vibrate harmonically on a rigid slab, with imaginary modes and those under 50 cm⁻¹ raised to that, which understates the entropy of what is loosely bound. They leave out the layer's own vibrations and the entropy of its arrangements. The products apart have no energy here, so no rise to them is counted.", "°C": [200, 300, 400], "forward": {"rev-vdW-DF2_zero_point_change_to_the_top_eV": -0.25, "rev-vdW-DF2_prefactor_over_the_top_at_300_°C_per_s": "9.2e+13", "log10_rate_constant_per_s": {"rev-vdW-DF2": [9.3, 10.2, 10.9], "r²SCAN+rVV10": [9.2, 10.1, 10.8], "optB88-vdW": [8.9, 9.9, 10.6], "RPBE": [13.0, 13.1, 13.1], "range": [4.1, 3.2, 2.5], "range_without_RPBE": [0.4, 0.3, 0.3]}}, "from_the_gas": {"about": "Of an ideal gas that is trapped at every collision, and then either leaves or takes this step, on 15 sites a nm². It assumes a free way to where the path begins, which may be a ready hole in the layer, so the real chance may be orders of magnitude lower.", "collisions_per_site_and_s_at_10_Pa": [5300.0, 4800.0, 4500.0], "log10_chance_per_collision_if_the_way_in_is_free": {"rev-vdW-DF2": [-7.2, -8.0, -8.5], "r²SCAN+rVV10": [-6.5, -7.4, -8.0], "optB88-vdW": [-4.8, -6.0, -6.9], "RPBE": [-57.9, -50.0, -44.5], "range": [53.1, 44.0, 37.6], "range_without_RPBE": [2.4, 2.0, 1.6]}}}, "in_rev-vdW-DF2": {"apart": {"Co(Me-amd)2*": "Co to 3 Co and 2 Si; N to 1 Co (×2); N to 1 Si"}, "along_the_path": {"before": {"eV_against_the_top_on_the_structures_mesh": -0.51, "parting_C13–H16_Å": 1.12, "bonded": "Co to 3 Co and 2 Si; N to 1 Si; N to 1 Co"}, "top": {"eV_against_the_top_on_the_structures_mesh": 0.0, "parting_C13–H16_Å": 1.59, "bonded": "Co to 3 Co and 2 Si; C to 1 Co; H to 1 Co; N to 1 Si; N to 1 Co"}, "after": {"eV_against_the_top_on_the_structures_mesh": -0.21, "parting_C13–H16_Å": 2.16, "bonded": "Co to 3 Co and 2 Si; C to 1 Co; H to 1 Co and 1 Si; N to 1 Si; N to 1 Co"}}, "at_the_top": {"bonds_to_the_slab_Å": {"Co1–Si(s)": [2.18, 2.21], "Co1–Co(s)": [2.57, 2.57, 2.7], "C13–Co(s)": [2.07], "H16–Co(s)": [1.5], "N21–Si(s)": [1.91], "N27–Co(s)": [1.97]}, "own_bonds_Å": {"C2–N6": 1.45, "N6–C7": 1.31, "C7–C8": 1.52, "Co1–N12": 1.87, "C7–N12": 1.36, "N12–C13": 1.44, "C17–N21": 1.45, "N21–C22": 1.34, "C22–C23": 1.5, "Co1–N27": 2.13, "C22–N27": 1.35, "N27–C28": 1.47}, "bader_charge_e": -1.36, "bader_charges_e": {"Co1": 0.12, "C2": 0.35, "N6": -1.09, "C7": 1.01, "C8": -0.0, "N12": -1.1, "C13": 0.19, "C17": 0.33, "N21": -1.36, "C22": 0.99, "C23": 0.03, "N27": -1.1, "C28": 0.31}, "work_function_eV": {"the_layer_alone": 2.69, "with_it": 2.61}, "moment_of_the_cell_μB": 0.73, "wavenumbers_cm-1": "810i 54 81 103 110 113 119 155 172 180 188 196 204 207 228 244 247 260 263 290 303 317 331 349 355 374 438 478 495 525 539 550 566 569 618 634 744 814 824 965 971 991 999 1017 1026 1056 1073 1095 1105 1108 1128 1129 1147 1156 1169 1329 1334 1338 1361 1372 1376 1394 1403 1409 1420 1428 1431 1432 1437 1447 1454 1457 1476 1484 1526 1967 2821 2849 2870 2885 2903 2931 2936 2947 2950 2956 2984 3004 3029 3038 3040 3069 3082", "to_the_nearest_spectators_Å": ["N21–H(l) 2.19", "H20–N(l) 2.32", "H19–C(l) 2.32"], "structure_Å": "Co1 0.00 0.00 1.02; C2 -1.42 1.43 5.07; H3 -1.08 2.42 5.45; H4 -1.18 0.69 5.86; H5 -2.52 1.48 4.98; N6 -0.86 1.10 3.77; C7 0.44 1.08 3.65; C8 1.38 1.42 4.79; H9 1.06 0.88 5.70; H10 1.34 2.50 5.03; H11 2.42 1.15 4.57; N12 0.98 0.70 2.45; C13 2.27 1.16 2.02; H14 2.32 2.25 1.85; H15 3.10 0.88 2.69; H16 2.82 -0.06 1.15; C17 -4.13 -1.59 2.80; H18 -4.14 -2.55 3.34; H19 -4.21 -0.79 3.55; H20 -5.01 -1.58 2.14; N21 -2.95 -1.47 1.98; C22 -1.77 -1.65 2.59; C23 -1.72 -1.77 4.09; H24 -1.91 -2.82 4.38; H25 -0.73 -1.48 4.47; H26 -2.47 -1.14 4.57; N27 -0.66 -1.85 1.84; C28 0.50 -2.40 2.54; H29 0.87 -1.74 3.34; H30 1.30 -2.53 1.80; H31 0.26 -3.39 2.96; Co(s) -1.57 0.12 -1.02; Si(s) 0.63 -0.82 -0.94; Si(s) -0.03 1.85 -0.15; Co(s) 2.25 0.71 -0.01; Co(s) -0.83 -2.34 -0.06; Si(s) -3.01 -1.35 0.07; H(l) -3.21 -3.64 1.85; N(l) -7.17 -2.39 1.91; C(l) -5.45 0.95 2.65"}}, "notes": ["Each method takes the free molecule at its own lowest spin, with 1 unpaired electron in rev-vdW-DF2, but 3 in r²SCAN+rVV10. On the surface they all began from rev-vdW-DF2's spin, so one that favours another may bind it too weakly, by up to several tenths of an eV.", "The two faces' tops are bound in unlike ways, so their difference includes a change of path.", "In RPBE the reactant lies above the free molecule at this structure, so barriers and rates from that state mean little there."], "doubts": ["The barrier to getting through the layer from the gas has no estimate here, and may be what limits this step.", "Some of these results are doubtful; see the notes after them."], "notes_on_the_results": {"doubts": ["Co(Me-amd)2*, with the layer, moves an atom of the slab by about 0.99 Å, so it doesn't simply lie on the face as that was cut.", "Co(Me-amd)2* has a moment, but r²SCAN+rVV10 would make the whole slab a magnet. So that method ran without spin, and its energy includes rev-vdW-DF2's change with spin, of -0.08 eV.", "Co(Me-amd)2* on the clean face has a moment, but r²SCAN+rVV10 would make the whole slab a magnet. So that method ran without spin, and its energy includes rev-vdW-DF2's change with spin, of -0.06 eV.", "The top, with the layer, moves an atom of the slab by about 1.0 Å, so it doesn't simply lie on the face as that was cut.", "The top has a moment, but r²SCAN+rVV10 would make the whole slab a magnet. So that method ran without spin, and its energy includes rev-vdW-DF2's change with spin, of -0.01 eV.", "The clean face's top has a moment, but r²SCAN+rVV10 would make the whole slab a magnet. So that method ran without spin, and its energy includes rev-vdW-DF2's change with spin, of -0.00 eV."]}, "run_times": ["a search for a fragment's layers with the learned potential PET-MAD (248 atoms): 10,028 s on 16 vCPUs (AMD EPYC).", "anneals by molecular dynamics, and relaxations with a learned potential, and not DFT (188 atoms): 56 s on one shared H100.", "relaxations with a learned potential, and not DFT (188 atoms): 2 s on one shared H100.", "rev-vdW-DF2 relaxation of a slab in our DFT code, 5 runs (188 atoms): 474 to 707 s each on 16 vCPUs (AMD EPYC, Intel Xeon).", "rev-vdW-DF2 single point on a slab in our DFT code, with a search for lower electronic states, 5 runs (188 to 219 atoms): 75 to 4,956 s each on 16 vCPUs (AMD EPYC, Intel Xeon).", "a search for a fragment's poses with the learned potential PET-MAD (159 atoms): 3,220 s on 16 vCPUs (AMD EPYC).", "a search for a step's saddles with the learned potential PET-MAD, 4 runs (159 to 219 atoms): 2,181 to 3,073 s each on 16 vCPUs (AMD EPYC, Intel Xeon).", "a search for a fragment's poses among spectators with the learned potential PET-MAD (219 atoms): 3,188 s on 16 vCPUs (AMD EPYC).", "rev-vdW-DF2 search for a saddle and its ends in our DFT code, with the learned potential PET-MAD choosing the steps, 2 runs (219 atoms): 4,286 to 7,858 s each on 16 vCPUs (AMD EPYC, Intel Xeon).", "r²SCAN+rVV10 single point on a slab in our DFT code, with a search for lower electronic states, 2 runs (188 to 219 atoms): 355 to 721 s each on 16 vCPUs (AMD EPYC, Intel Xeon).", "optB88-vdW single point on a slab in our DFT code, with a search for lower electronic states, 2 runs (188 to 219 atoms): 185 to 2,797 s each on 16 vCPUs (Intel Xeon).", "RPBE single point on a slab in our DFT code, with a search for lower electronic states, 2 runs (188 to 219 atoms): 50 to 1,453 s each on 16 vCPUs (AMD EPYC, Intel Xeon).", "rev-vdW-DF2 force constants of an adsorbate by finite differences in our DFT code, 6 runs (219 atoms): 1,539 to 2,590 s each on 16 vCPUs (AMD EPYC, Intel Xeon)."]}